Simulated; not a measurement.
{"series": "Core levels after adsorption of compounds of Al on Ru(0001), with a quarter layer of O in hcp hollows (2×2)", "what_changes": "the ligands", "about": "These values are gathered from the members' own records, and the series may have further members that aren't given here. A pair of members is compared in the methods that have both. The methods disagree on it if two put it in opposite orders, each by more than any stated margin, and it's otherwise too close to tell if one is within that margin. Signs are counted likewise. A percentage is null where the mean size is within the margin. Agreement between methods doesn't show that they're right.", "quantities": [{"quantity": "Al 2p3/2 binding energy from the Fermi level, in eV", "methods_and_checks": ["Plane-wave PAW DFT in VASP 6.6.1, as the difference of total energies with and without a core hole, corrected on a surface for the hole's periodic images. Each functional takes the same structure, which r²SCAN+rVV10 in our DFT code relaxed, mostly from a learned potential's proposal. Each element's binding energies are tied to one measured line, so the functionals' agreement on their size shows little, and it's their changes between members that test them. The runs have a frozen core, and on our test molecules r²SCAN's 2p shifts of Al, Si, P and S were on average 6 to 7% larger than all-electron PySCF's, by up to 0.6 eV, and some metals' were off by as large a share or more. A small shift whose initial- and final-state parts nearly cancel can be off by a larger one. A member with unlike atoms of an element gives the sort that its note names. Unless the quantity names an element, that atom can be of another element from one member to the next, as the one that binds comes first. Outside metals each face has its own zero, its vacuum level, so a change of binding energy between faces includes that of their potentials, and spectra wouldn't show it as it stands. Members can differ in their site and coverage, and their own records have the known errors."], "members": [{"member": "AlCl3", "note": "2p3/2 of Al in AlCl3, bonded to 3 Cl, and to O of the surface; its sort is unchecked against measurements", "r²SCAN": 74.42, "RPBE": 74.34, "PBEsol": 74.17}, {"member": "AlMeCl2", "note": "2p3/2 of Al in AlMeCl2, bonded to C and 2 Cl, and to O of the surface; its sort is unchecked against measurements", "r²SCAN": 74.19, "RPBE": 74.15, "PBEsol": 74.02}, {"member": "AlHMe2", "note": "2p3/2 of Al in AlHMe2, bonded to H and 2 C, and to O and Ru of the surface; its own record has a doubt; its sort is unchecked against measurements", "r²SCAN": 72.61, "RPBE": 72.65, "PBEsol": 72.55}, {"member": "AlMe2Cl", "note": "2p3/2 of Al in AlMe2Cl, bonded to 2 C and Cl, and to O of the surface; its sort is unchecked against measurements", "r²SCAN": 72.87, "RPBE": 72.92, "PBEsol": 72.76}, {"member": "AlMe3", "note": "2p3/2 of Al in AlMe3, bonded to 2 C, and to O and Ru of the surface; its own record has a doubt; its sort is unchecked against measurements", "r²SCAN": 73.41, "RPBE": 73.41, "PBEsol": 73.31}, {"member": "AlH3(NMe3)", "note": "2p3/2 of Al in AlH3(NMe3), bonded to 3 H and N, and to O of the surface; its sort is unchecked against measurements", "r²SCAN": 72.93, "RPBE": 72.97, "PBEsol": 72.81}, {"member": "AlMe2(OiPr)", "note": "2p3/2 of Al in AlMe2(OiPr), bonded to O and 2 C, and to O of the surface; its sort is unchecked against measurements", "r²SCAN": 72.59, "RPBE": 72.67, "PBEsol": 72.51}, {"member": "AlEt3", "note": "2p3/2 of Al in AlEt3, bonded to 3 C, and to O of the surface; its sort is unchecked against measurements", "r²SCAN": 71.8, "RPBE": 71.87, "PBEsol": 71.76}, {"member": "Al(NMe2)3", "note": "2p3/2 of Al in Al(NMe2)3, bonded to 3 N, and to O of the surface; its sort is unchecked against measurements", "r²SCAN": 73.02, "RPBE": 73.1, "PBEsol": 72.96}], "agreement": {"margin": 0.1, "all methods": {"on_each_member's_sign": {"agree": 9, "disagree": 0}, "on_each_pair's_order": {"agree": 33, "disagree": 0, "too_close_to_tell": 3}}, "RPBE against r²SCAN": {"on_each_member's_sign": {"agree": 9, "disagree": 0}, "on_each_pair's_order": {"agree": 33, "disagree": 0, "too_close_to_tell": 3}, "mean_difference": 0.0267, "mean_absolute_difference_as_percent_of_the_mean_size": 0.1, "mean_absolute_difference_in_changes_between_members_as_percent_of_their_mean_size": 6.8}, "PBEsol against r²SCAN": {"on_each_member's_sign": {"agree": 9, "disagree": 0}, "on_each_pair's_order": {"agree": 33, "disagree": 0, "too_close_to_tell": 3}, "mean_difference": -0.11, "mean_absolute_difference_as_percent_of_the_mean_size": 0.2, "mean_absolute_difference_in_changes_between_members_as_percent_of_their_mean_size": 7.8}}}, {"quantity": "shift of the named atom's line from the free molecule's, in eV", "methods_and_checks": ["Plane-wave PAW DFT in VASP 6.6.1, as the difference of total energies with and without a core hole, corrected on a surface for the hole's periodic images. Each functional takes the same structure, which r²SCAN+rVV10 in our DFT code relaxed, mostly from a learned potential's proposal. Each element's binding energies are tied to one measured line, so the functionals' agreement on their size shows little, and it's their changes between members that test them. The runs have a frozen core, and on our test molecules r²SCAN's 2p shifts of Al, Si, P and S were on average 6 to 7% larger than all-electron PySCF's, by up to 0.6 eV, and some metals' were off by as large a share or more. A small shift whose initial- and final-state parts nearly cancel can be off by a larger one. A member with unlike atoms of an element gives the sort that its note names. Unless the quantity names an element, that atom can be of another element from one member to the next, as the one that binds comes first. Outside metals each face has its own zero, its vacuum level, so a change of binding energy between faces includes that of their potentials, and spectra wouldn't show it as it stands. Members can differ in their site and coverage, and their own records have the known errors."], "members": [{"member": "AlCl3", "note": "2p3/2 of Al in AlCl3, bonded to 3 Cl, and to O of the surface; counted from free AlCl3's Al bonded to 3 Cl; its sort is unchecked against measurements", "r²SCAN": -3.01, "RPBE": -3.03, "PBEsol": -2.94}, {"member": "AlMeCl2", "note": "2p3/2 of Al in AlMeCl2, bonded to C and 2 Cl, and to O of the surface; counted from free AlMeCl2's Al bonded to C and 2 Cl; its sort is unchecked against measurements", "r²SCAN": -2.14, "RPBE": -2.19, "PBEsol": -2.07}, {"member": "AlHMe2", "note": "2p3/2 of Al in AlHMe2, bonded to H and 2 C, and to O and Ru of the surface; counted from free AlHMe2's Al bonded to H and 2 C; its own record has a doubt; its sort is unchecked against measurements", "r²SCAN": -1.98, "RPBE": -2.07, "PBEsol": -1.93}, {"member": "AlMe2Cl", "note": "2p3/2 of Al in AlMe2Cl, bonded to 2 C and Cl, and to O of the surface; counted from free AlMe2Cl's Al bonded to 2 C and Cl; its sort is unchecked against measurements", "r²SCAN": -2.37, "RPBE": -2.4, "PBEsol": -2.3}, {"member": "AlMe3", "note": "2p3/2 of Al in AlMe3, bonded to 2 C, and to O and Ru of the surface; counted from free AlMe3's Al bonded to 3 C; its own record has a doubt; its sort is unchecked against measurements", "r²SCAN": -0.72, "RPBE": -0.85, "PBEsol": -0.71}, {"member": "AlH3(NMe3)", "note": "2p3/2 of Al in AlH3(NMe3), bonded to 3 H and N, and to O of the surface; counted from free AlH3(NMe3)'s Al bonded to 3 H and N; its sort is unchecked against measurements", "r²SCAN": -0.34, "RPBE": -0.46, "PBEsol": -0.32}, {"member": "AlMe2(OiPr)", "note": "2p3/2 of Al in AlMe2(OiPr), bonded to O and 2 C, and to O of the surface; counted from free AlMe2(OiPr)'s Al bonded to O and 2 C; its sort is unchecked against measurements", "r²SCAN": -1.64, "RPBE": -1.65, "PBEsol": -1.56}, {"member": "AlEt3", "note": "2p3/2 of Al in AlEt3, bonded to 3 C, and to O of the surface; counted from free AlEt3's Al bonded to 3 C; its sort is unchecked against measurements", "r²SCAN": -1.89, "RPBE": -1.95, "PBEsol": -1.81}, {"member": "Al(NMe2)3", "note": "2p3/2 of Al in Al(NMe2)3, bonded to 3 N, and to O of the surface; counted from free Al(NMe2)3's Al bonded to 3 N; its sort is unchecked against measurements", "r²SCAN": -0.45, "RPBE": -0.47, "PBEsol": -0.3}], "agreement": {"margin": 0.1, "all methods": {"on_each_member's_sign": {"agree": 9, "disagree": 0}, "on_each_pair's_order": {"agree": 34, "disagree": 0, "too_close_to_tell": 2}}, "RPBE against r²SCAN": {"on_each_member's_sign": {"agree": 9, "disagree": 0}, "on_each_pair's_order": {"agree": 34, "disagree": 0, "too_close_to_tell": 2}, "mean_difference": -0.0589, "mean_absolute_difference_as_percent_of_the_mean_size": 3.6, "mean_absolute_difference_in_changes_between_members_as_percent_of_their_mean_size": 4.8}, "PBEsol against r²SCAN": {"on_each_member's_sign": {"agree": 9, "disagree": 0}, "on_each_pair's_order": {"agree": 34, "disagree": 0, "too_close_to_tell": 2}, "mean_difference": 0.0667, "mean_absolute_difference_as_percent_of_the_mean_size": 4.1, "mean_absolute_difference_in_changes_between_members_as_percent_of_their_mean_size": 4.1}}}, {"quantity": "Cl 2p3/2 binding energy from the Fermi level, in eV", "methods_and_checks": ["Plane-wave PAW DFT in VASP 6.6.1, as the difference of total energies with and without a core hole, corrected on a surface for the hole's periodic images. Each functional takes the same structure, which r²SCAN+rVV10 in our DFT code relaxed, mostly from a learned potential's proposal. Each element's binding energies are tied to one measured line, so the functionals' agreement on their size shows little, and it's their changes between members that test them. The runs have a frozen core, and on our test molecules r²SCAN's 2p shifts of Al, Si, P and S were on average 6 to 7% larger than all-electron PySCF's, by up to 0.6 eV, and some metals' were off by as large a share or more. A small shift whose initial- and final-state parts nearly cancel can be off by a larger one. A member with unlike atoms of an element gives the sort that its note names. Unless the quantity names an element, that atom can be of another element from one member to the next, as the one that binds comes first. Outside metals each face has its own zero, its vacuum level, so a change of binding energy between faces includes that of their potentials, and spectra wouldn't show it as it stands. Members can differ in their site and coverage, and their own records have the known errors."], "members": [{"member": "AlCl3", "note": "2p3/2 of Cl in AlCl3, bonded to Al, and to Ru of the surface; its sort is unchecked against measurements", "r²SCAN": 198.78, "RPBE": 198.82, "PBEsol": 198.8}, {"member": "AlMeCl2", "note": "2p3/2 of Cl in AlMeCl2, bonded to Al, and to Ru of the surface; its sort is unchecked against measurements", "r²SCAN": 198.83, "RPBE": 198.85, "PBEsol": 198.83}, {"member": "AlMe2Cl", "note": "2p3/2 of Cl in AlMe2Cl, bonded to Al, and to Ru of the surface; its sort is unchecked against measurements", "r²SCAN": 198.41, "RPBE": 198.47, "PBEsol": 198.45}], "agreement": {"margin": 0.1, "all methods": {"on_each_member's_sign": {"agree": 3, "disagree": 0}, "on_each_pair's_order": {"agree": 2, "disagree": 0, "too_close_to_tell": 1}}, "RPBE against r²SCAN": {"on_each_member's_sign": {"agree": 3, "disagree": 0}, "on_each_pair's_order": {"agree": 2, "disagree": 0, "too_close_to_tell": 1}, "mean_difference": 0.04, "mean_absolute_difference_as_percent_of_the_mean_size": 0.0, "mean_absolute_difference_in_changes_between_members_as_percent_of_their_mean_size": 9.5}, "PBEsol against r²SCAN": {"on_each_member's_sign": {"agree": 3, "disagree": 0}, "on_each_pair's_order": {"agree": 2, "disagree": 0, "too_close_to_tell": 1}, "mean_difference": 0.02, "mean_absolute_difference_as_percent_of_the_mean_size": 0.0, "mean_absolute_difference_in_changes_between_members_as_percent_of_their_mean_size": 9.5}}}, {"quantity": "shift from the substrate's own line, of a surface atom that the species has changed, in eV", "methods_and_checks": ["Plane-wave PAW DFT in VASP 6.6.1, as the difference of total energies with and without a core hole, corrected on a surface for the hole's periodic images. Each functional takes the same structure, which r²SCAN+rVV10 in our DFT code relaxed, mostly from a learned potential's proposal. Each element's binding energies are tied to one measured line, so the functionals' agreement on their size shows little, and it's their changes between members that test them. The runs have a frozen core, and on our test molecules r²SCAN's 2p shifts of Al, Si, P and S were on average 6 to 7% larger than all-electron PySCF's, by up to 0.6 eV, and some metals' were off by as large a share or more. A small shift whose initial- and final-state parts nearly cancel can be off by a larger one. A member with unlike atoms of an element gives the sort that its note names. Unless the quantity names an element, that atom can be of another element from one member to the next, as the one that binds comes first. Outside metals each face has its own zero, its vacuum level, so a change of binding energy between faces includes that of their potentials, and spectra wouldn't show it as it stands. Members can differ in their site and coverage, and their own records have the known errors."], "members": [{"member": "AlCl3", "note": "3d5/2 of surface Ru bonded to 9 Ru, and to Cl of the species; its sort is unchecked against measurements", "r²SCAN": -0.34, "RPBE": -0.31, "PBEsol": -0.28}, {"member": "AlMeCl2", "note": "3d5/2 of surface Ru bonded to 9 Ru, and to Cl of the species; its sort is unchecked against measurements", "r²SCAN": -0.39, "RPBE": -0.36, "PBEsol": -0.33}, {"member": "AlHMe2", "note": "3d5/2 of surface Ru bonded to H and 9 Ru, and to Al of the species; its own record has a doubt; its sort is unchecked against measurements", "r²SCAN": -0.34, "RPBE": -0.31, "PBEsol": -0.32}, {"member": "AlMe2Cl", "note": "3d5/2 of surface Ru bonded to 9 Ru, and to Cl of the species; its sort is unchecked against measurements", "r²SCAN": -0.32, "RPBE": -0.29, "PBEsol": -0.26}, {"member": "AlMe3", "note": "3d5/2 of surface Ru bonded to O and 9 Ru, and to C of the species; its own record has a doubt; its sort is unchecked against measurements", "r²SCAN": 0.09, "RPBE": 0.08, "PBEsol": 0.07}, {"member": "AlH3(NMe3)", "note": "3d5/2 of surface Ru bonded to H and 9 Ru; its sort is unchecked against measurements", "r²SCAN": -0.34, "RPBE": -0.31, "PBEsol": -0.32}, {"member": "AlMe2(OiPr)", "note": "3d5/2 of surface Ru bonded to 9 Ru, and to O of the species; its sort is unchecked against measurements", "r²SCAN": -0.24, "RPBE": -0.22, "PBEsol": -0.19}, {"member": "AlEt3", "note": "3d5/2 of surface Ru bonded to H and 9 Ru; its sort is unchecked against measurements", "r²SCAN": -0.42, "RPBE": -0.4, "PBEsol": -0.36}, {"member": "Al(NMe2)3", "note": "3d5/2 of surface Ru bonded to H and 9 Ru; its sort is unchecked against measurements", "r²SCAN": -0.41, "RPBE": -0.39, "PBEsol": -0.36}], "agreement": {"margin": 0.1, "all methods": {"on_each_member's_sign": {"agree": 8, "disagree": 0, "too_close_to_tell": 1}, "on_each_pair's_order": {"agree": 11, "disagree": 0, "too_close_to_tell": 25}}, "RPBE against r²SCAN": {"on_each_member's_sign": {"agree": 8, "disagree": 0, "too_close_to_tell": 1}, "on_each_pair's_order": {"agree": 11, "disagree": 0, "too_close_to_tell": 25}, "mean_difference": 0.0222, "mean_absolute_difference_as_percent_of_the_mean_size": 7.6, "mean_absolute_difference_in_changes_between_members_as_percent_of_their_mean_size": 8.2}, "PBEsol against r²SCAN": {"on_each_member's_sign": {"agree": 8, "disagree": 0, "too_close_to_tell": 1}, "on_each_pair's_order": {"agree": 11, "disagree": 0, "too_close_to_tell": 25}, "mean_difference": 0.04, "mean_absolute_difference_as_percent_of_the_mean_size": 13.8, "mean_absolute_difference_in_changes_between_members_as_percent_of_their_mean_size": 19.7}}}, {"quantity": "C 1s binding energy from the Fermi level, in eV", "methods_and_checks": ["Plane-wave PAW DFT in VASP 6.6.1, as the difference of total energies with and without a core hole, corrected on a surface for the hole's periodic images. Each functional takes the same structure, which r²SCAN+rVV10 in our DFT code relaxed, mostly from a learned potential's proposal. Each element's binding energies are tied to one measured line, so the functionals' agreement on their size shows little, and it's their changes between members that test them. The runs have a frozen core, and on our test molecules r²SCAN's 2p shifts of Al, Si, P and S were on average 6 to 7% larger than all-electron PySCF's, by up to 0.6 eV, and some metals' were off by as large a share or more. A small shift whose initial- and final-state parts nearly cancel can be off by a larger one. A member with unlike atoms of an element gives the sort that its note names. Unless the quantity names an element, that atom can be of another element from one member to the next, as the one that binds comes first. Outside metals each face has its own zero, its vacuum level, so a change of binding energy between faces includes that of their potentials, and spectra wouldn't show it as it stands. Members can differ in their site and coverage, and their own records have the known errors."], "members": [{"member": "AlMeCl2", "note": "1s of C in AlMeCl2, bonded to 3 H and Al; its own record has a doubt; its sort is unchecked against measurements. With a hole in every cell the work function is under 2 eV, so the species probably draws too many electrons.", "r²SCAN": 283.67, "RPBE": 283.85, "PBEsol": 283.77}, {"member": "AlHMe2", "note": "1s of C in AlHMe2, bonded to 3 H and Al; its own record has a doubt; its sort is unchecked against measurements", "r²SCAN": 282.6, "RPBE": 282.73, "PBEsol": 282.68}, {"member": "AlMe2Cl", "note": "1s of C in AlMe2Cl, bonded to 3 H and Al; its sort is unchecked against measurements", "r²SCAN": 282.78, "RPBE": 282.92, "PBEsol": 282.83}, {"member": "AlMe3", "note": "1s of C in AlMe3, bonded to 3 H, and to Ru of the surface; its own record has a doubt; its sort is unchecked against measurements", "r²SCAN": 283.71, "RPBE": 283.78, "PBEsol": 283.81}, {"member": "AlH3(NMe3)", "note": "1s of C in AlH3(NMe3), bonded to 3 H and N; its own record has a doubt; its sort is unchecked against measurements. With a hole in every cell the work function is under 2 eV, so the species probably draws too many electrons.", "r²SCAN": 285.75, "RPBE": 285.86, "PBEsol": 285.69}, {"member": "AlMe2(OiPr)", "note": "1s of C in AlMe2(OiPr), bonded to H, O and 2 C; its sort is unchecked against measurements", "r²SCAN": 285.48, "RPBE": 285.49, "PBEsol": 285.48}, {"member": "AlEt3", "note": "1s of C in AlEt3, bonded to 2 H, C and Al; its sort is unchecked against measurements", "r²SCAN": 282.84, "RPBE": 282.93, "PBEsol": 282.94}, {"member": "Al(NMe2)3", "note": "1s of C in Al(NMe2)3, bonded to 3 H and N; the mean of 3 at 285.28 and 3 at 285.01 in r²SCAN; its sort is unchecked against measurements", "r²SCAN": 285.14, "RPBE": 285.16, "PBEsol": 285.12}], "agreement": {"margin": 0.1, "all methods": {"on_each_member's_sign": {"agree": 8, "disagree": 0}, "on_each_pair's_order": {"agree": 26, "disagree": 0, "too_close_to_tell": 2}}, "RPBE against r²SCAN": {"on_each_member's_sign": {"agree": 8, "disagree": 0}, "on_each_pair's_order": {"agree": 26, "disagree": 0, "too_close_to_tell": 2}, "mean_difference": 0.0938, "mean_absolute_difference_as_percent_of_the_mean_size": 0.0, "mean_absolute_difference_in_changes_between_members_as_percent_of_their_mean_size": 4.7}, "PBEsol against r²SCAN": {"on_each_member's_sign": {"agree": 8, "disagree": 0}, "on_each_pair's_order": {"agree": 26, "disagree": 0, "too_close_to_tell": 2}, "mean_difference": 0.0438, "mean_absolute_difference_as_percent_of_the_mean_size": 0.0, "mean_absolute_difference_in_changes_between_members_as_percent_of_their_mean_size": 4.8}}}, {"quantity": "N 1s binding energy from the Fermi level, in eV", "methods_and_checks": ["Plane-wave PAW DFT in VASP 6.6.1, as the difference of total energies with and without a core hole, corrected on a surface for the hole's periodic images. Each functional takes the same structure, which r²SCAN+rVV10 in our DFT code relaxed, mostly from a learned potential's proposal. Each element's binding energies are tied to one measured line, so the functionals' agreement on their size shows little, and it's their changes between members that test them. The runs have a frozen core, and on our test molecules r²SCAN's 2p shifts of Al, Si, P and S were on average 6 to 7% larger than all-electron PySCF's, by up to 0.6 eV, and some metals' were off by as large a share or more. A small shift whose initial- and final-state parts nearly cancel can be off by a larger one. A member with unlike atoms of an element gives the sort that its note names. Unless the quantity names an element, that atom can be of another element from one member to the next, as the one that binds comes first. Outside metals each face has its own zero, its vacuum level, so a change of binding energy between faces includes that of their potentials, and spectra wouldn't show it as it stands. Members can differ in their site and coverage, and their own records have the known errors."], "members": [{"member": "AlH3(NMe3)", "note": "1s of N in AlH3(NMe3), bonded to 3 C and Al; its own record has a doubt; its sort is unchecked against measurements. With a hole in every cell the work function is under 2 eV, so the species probably draws too many electrons.", "r²SCAN": 400.18, "RPBE": 400.29, "PBEsol": 400.29}, {"member": "Al(NMe2)3", "note": "1s of N in Al(NMe2)3, bonded to 2 C and Al; its sort is unchecked against measurements", "r²SCAN": 397.62, "RPBE": 397.68, "PBEsol": 397.81}], "agreement": {"margin": 0.1, "all methods": {"on_each_member's_sign": {"agree": 2, "disagree": 0}, "on_each_pair's_order": {"agree": 1, "disagree": 0}}, "RPBE against r²SCAN": {"on_each_member's_sign": {"agree": 2, "disagree": 0}, "on_each_pair's_order": {"agree": 1, "disagree": 0}, "mean_difference": 0.085, "mean_absolute_difference_as_percent_of_the_mean_size": 0.0, "mean_absolute_difference_in_changes_between_members_as_percent_of_their_mean_size": 2.0}, "PBEsol against r²SCAN": {"on_each_member's_sign": {"agree": 2, "disagree": 0}, "on_each_pair's_order": {"agree": 1, "disagree": 0}, "mean_difference": 0.15, "mean_absolute_difference_as_percent_of_the_mean_size": 0.0, "mean_absolute_difference_in_changes_between_members_as_percent_of_their_mean_size": 3.1}}}]}